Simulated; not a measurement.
{"formula": "Ba2AgAu2", "space_group": "C2/m", "property": "optical response and colour of a metal", "method": {"name": "r²SCAN", "program": "dft", "known_error": "In our tests on 21 metals, its reflectance near 633 nm missed the measured one by 4 percentage points in the median, but by 19 to 28 in copper, TiN and AuAl₂, and in an earlier test by 38 in VN."}, "notes": ["The spectrum is that of independent particles, without local fields or spin–orbit coupling. The free electrons' damping isn't calculated, but taken as 0.1 eV. The transitions between bands are smeared by 0.1 eV, and their lifetimes, which would smooth peaks and dips, are left out.", "A reflectance is a flat surface's at normal incidence, and the colour is that of its mirror reflection in daylight. They and ε are means over polarisations. The film is free-standing and has that mean ε, and the sunlight is AM1.5G. The sphere is far smaller than the wavelength, and a value for a range is a mean over photon energy.", "r²SCAN puts the filled d bands of Ag and Au too high, so any transitions from them begin too low, in a true metal by some tenths of an eV.", "The lowest plasmon is taken as the first energy at which ε₁ rises through zero with an ε₂ under 2, or under 5 if that zero is sharp. The strongest peak of energy loss can lie far higher."], "structure": {"cell": {"a": 11.983, "b": 4.739, "c": 12.407, "beta": 118.12}, "sites": [["Ba", "4i", 0.0866, 0, 0.3944], ["Ba", "4i", 0.3113, 0, 0.8589], ["Ag", "4i", 0.4123, 0, 0.1799], ["Au", "4i", 0.0516, 0, 0.918], ["Au", "4i", 0.3712, 0, 0.388]], "relaxed_in": "r²SCAN", "starting_structure": "a calculated one from the Alexandria database"}, "values": {"unscreened_plasma_energy_of_free_electrons_eV": 2.82, "least_unscreened_plasma_energy_over_polarisations_eV": 2.4, "polarisation_of_plasmon_and_onset": "in the direction in which the crystal conducts best", "lowest_plasmon_eV": 7.34, "interband_onset_eV": null, "reflectance_percent": {"450 nm": 40, "550 nm": 53, "633 nm": 56, "650 nm": 56}, "permittivity_at_633_nm": {"ε1": -5.2, "ε2": 12}, "interband_ε2": {"0.5 eV": 52, "0.75 eV": 37, "1 eV": 24, "1.25 eV": 19, "1.5 eV": 17, "2 eV": 11, "3 eV": 4.6, "5 eV": 5.2}, "plasmonic_quality_−ε1/ε2_at_633_nm": 0.45, "colour_CIELAB": {"L*": 78, "a*": -2, "b*": 13, "C*": 13}, "sunlight_absorbed_by_an_opaque_piece_percent": 46, "daylight_through_a_10_nm_film_percent": 44, "width_of_hyperbolic_range_eV": 0.0, "absorption_of_a_small_sphere_in_water_um2_per_um3": {"400 to 700 nm": 35, "700 to 1350 nm": 8.0}, "mean_interband_ε2_from_800_to_2500_nm": 28}, "ground_state": {"method": "r²SCAN", "program": "dft", "energy_above_hull_meV_per_atom": 14, "magnetic_order": "none"}, "notes_on_the_results": {"notes": ["The free electrons' plasma energy is 2.82 eV (3.2 at 13° from c, 2.7 along b and 2.4 at 16° from a). The plasmon is given for light polarised in the direction in which the crystal conducts best. That polarisation's ε₁ first rises through zero at 3.23 eV, but with an ε₂ of 4.0 that is too damped to count as a plasmon. With such a loss a zero counts only if its width is under a fifth of its energy, and this one's width is 0.83 eV. The lowest zero that is sharp, or has little loss, is the plasmon at 7.34 eV.", "Up to 8 eV, the mean ε₂ of the transitions between bands has a local peak of 5.2 at 5.0 eV. For light polarised in the direction in which the crystal conducts best, the ε₂ of the transitions between bands is already over 1 at 0.3 eV, the lowest energy that is looked at, so no onset is given. A clear window, in which it stays under 1 just above the plasmon, is looked for only where the plasmon lies under 5 eV.", "At 633 nm, by axis, ε is −7.5 + 12i along b, −6.7 + 13i along c and −1.6 + 11i perpendicular to the bc plane. Depending on the polarisation, the reflectance runs from 47 to 61%, a contrast of 14 points.", "Between 0.5 and 5 eV, a small sphere of it in water absorbs with its most prominent peak at 2.98 eV, where its cross-section for each volume is 50 μm² per μm³ and ε is −2.3 + 4.7i for the polarisation that absorbs most. By 5 eV that cross-section has risen further, to 63. The sphere's plasmon needs ε₁ near −3.5 and a small ε₂.", "From 2.48 eV to 3.55 eV, ε₁ is negative for one polarisation and positive for another, and that is the widest of several such stretches. But to count as hyperbolic it has to be larger in size than ε₂ in both, and no such range is 0.05 eV wide. Within that stretch it comes nearest at 2.92 eV, where ε is −2.7 + 5.0i at 8° from c and 2.5 + 5.3i nearly perpendicular to the bc plane."]}, "run_times": {"this_property": ["r²SCAN single point with independent-particle optics (10 atoms, 240 k-points, 182 bands, k·p interpolation between the k-points): 69 s on 16 vCPUs (AMD EPYC)."]}}